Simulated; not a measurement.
{"material": "amorphous SiO₂/largely crystalline HfO₂ with an oxide layer of 75% U and 25% Al", "family": "dipole layers between amorphous silica and largely crystalline hafnia", "design": {"dopant": "U", "codopant": "Al", "share": 25}, "added_cations_1e14_per_cm2": {"Al": 1.81, "U": 5.44}, "method": "Learned potentials made this structure. NEP89 quenched the two films, and PET-MAD relaxed them, and then, with every mass set to 25 u, melted the middle of the stack at 5000 K, held it at 3200 K for 4.5 ps, cooled it to 1400 K in 9 ps and then to 100 K, and relaxed it. r²SCAN at 500 eV (PAW, Γ point, dipole correction) then relaxed it for up to 12 steps, towards 0.12 eV/Å. Atoms tagged 0 stayed where the potentials put them, and those tagged 2 moved as one body. The undoped stacks' and crystalline oxides' values were calculated beforehand in the DFT code, with the same PAW files. A threshold shift is the vacuum step of a blank, which is the same stack with a layer of HfO₂, less this stack's.", "check_against_measurements": "This method missed its check: for six elements, differences between mean shifts were 0.32 V off, where 0.25 was allowed and predicting no change gives 0.44. That supports a large change's direction, and not its size. The other quantities are unchecked. Measured with Al alone, in other stacks: +40 mV for each 10¹⁴/cm² (Suarez-Segovia et al., IEEE Electron Device Letters), and +0.12 V for 0.56 nm of its oxide (Zheng et al., IEEE Transactions on Electron Devices, 2022). No measured shift was compared for U.", "limits": "There is no silicon channel, gate metal or fixed charge, and the layer was put at the interface by hand. The potentials have no explicit long-range electrostatics. PET-MAD's energies favour large dipoles more than r²SCAN's do, so it probably exaggerates differences between layers. The slab's free faces can set its gap. The melt's height is fixed by an assumed volume for each oxide, which the added thickness mostly repeats.", "note": "This is one small glass. Its step scatters from glass to glass by 0.6 to 1.2 V, depending on the layer, so only the mean of many is a prediction. A state's shares are as the DFT code divides it among the atoms, and another division would give other shares.", "zero_of_the_shifts": "The blank only adds HfO₂ to HfO₂, which should shift nothing, yet its vacuum step lies 0.26 ± 0.05 V from that of the stack with no layer, for an unknown cause. So the zero of these shifts is unsure by about that much, and those from the blank were mostly more negative than the measured ones. This layer's mean shift is negative from the blank and positive from the stack with no layer, so the calculation doesn't show which way it moves a threshold.", "threshold_shift_of_all_cells_V": {"mean": -0.113, "standard_error": 0.063, "cells": 118, "mean_from_the_stack_with_no_layer": 0.161}, "r2SCAN": {"vacuum_step_hafnia_less_silica_eV": -1.056, "slab_gap_eV": 0.867, "highest_filled_state_shares": {"O": 0.95, "Si": 0.0, "Hf": 0.05, "U": 0.0, "Al": 0.0}, "lowest_empty_state_shares": {"O": 0.11, "Si": 0.0, "Hf": 0.0, "U": 0.88, "Al": 0.0}, "threshold_shift_V": -0.234, "largest_force_left_eV_per_angstrom": 0.086, "dopants": {"Al": {"effective_coordination_number": 4.4, "oxygen_bond_angstrom": 1.812, "share_of_its_oxygens_on_Si": 0.44, "share_of_its_oxygens_on_Hf": 0.44}, "U": {"effective_coordination_number": 3.57, "oxygen_bond_angstrom": 1.95, "share_of_its_oxygens_on_Si": 0.25, "share_of_its_oxygens_on_Hf": 0.5}}, "Si_O_Si_bridges": 40, "oxygens_on_one_Si": 16, "O_O_bonds": 0}, "structure_from_the_learned_potentials": {"cell_angstrom": [10.5, 10.5, 30.0], "elements": "O Si O Si O O O Si Si Si Si O O O O O O O Si O O O O O O O O Si Si O O O Si Si Si Si O O O O O Si O Si Si O O Si O O O Si Si Si O O Si O O O O O O O O O O Si Si O O Si O O O Hf Hf O O O O Hf Hf O O Hf O O O Hf Hf O Hf O O O O O O Hf Hf Hf O Hf Hf O O O O O O O O O Hf Hf Hf O O O O Hf Hf O O O Hf O O Hf O Hf Hf O Hf O O O O Hf O O O O U O O Al O Al O O O O O O U O U O O O O O O O U O O U U O O", "tags": "00011100100010000111001100100010110000110000111000011111110011111011111012211122112222122111112111222211121111111112222122222211112121212212222211111111111111111111111111111", "positions_angstrom": [[5.39, 8.342, 5.794], [2.246, 3.444, 5.878], [2.34, 6.485, 7.862], [2.06, 8.811, 11.446], [9.883, 5.016, 11.379], [5.661, 8.734, 13.138], [1.194, 2.421, 5.16], [0.856, 8.887, 6.376], [7.432, 3.63, 9.893], [4.861, 2.137, 6.492], [2.404, 6.354, 6.233], [0.125, 1.775, 7.485], [9.818, 9.11, 10.253], [1.341, 10.381, 5.939], [5.27, 7.155, 8.109], [6.27, 3.005, 6.504], [5.158, 4.375, 8.352], [3.98, 3.271, 10.508], [1.31, 1.304, 11.154], [5.167, 6.451, 11.892], [3.773, 2.955, 5.585], [7.704, 4.504, 8.388], [7.004, 10.115, 15.059], [8.591, 3.298, 15.902], [3.962, 6.274, 5.864], [1.108, 8.76, 7.974], [2.422, 8.092, 10.056], [6.443, 4.4, 7.357], [5.823, 9.786, 6.407], [7.312, 9.922, 5.818], [7.925, 0.209, 10.527], [1.628, 7.661, 5.638], [9.117, 5.903, 12.489], [8.665, 1.317, 11.474], [0.986, 2.712, 8.465], [5.941, 8.342, 8.965], [6.418, 5.698, 6.365], [5.719, 9.681, 8.036], [2.057, 10.408, 11.355], [0.815, 8.219, 12.267], [4.353, 1.982, 8.043], [0.433, 1.247, 5.982], [5.031, 0.62, 5.934], [8.786, 10.09, 6.371], [5.439, 3.063, 15.917], [5.244, 8.576, 10.384], [3.433, 8.497, 12.234], [1.553, 7.498, 8.875], [9.752, 8.802, 6.108], [9.444, 0.815, 5.519], [1.853, 4.984, 5.542], [2.866, 3.739, 11.599], [0.461, 5.08, 10.192], [4.988, 8.054, 11.873], [10.273, 1.109, 11.555], [2.022, 2.438, 12.062], [8.386, 0.007, 14.271], [1.085, 10.038, 18.155], [0.121, 3.906, 9.112], [8.699, 10.322, 7.987], [7.54, 8.322, 9.208], [6.731, 4.51, 11.096], [8.546, 2.752, 10.691], [0.399, 6.538, 9.502], [1.567, 1.777, 9.628], [2.088, 3.343, 7.476], [1.929, 4.83, 10.85], [8.524, 9.616, 9.446], [4.845, 3.011, 9.179], [6.321, 2.484, 9.58], [8.159, 1.114, 13.023], [5.295, 6.881, 6.507], [8.856, 5.221, 20.404], [7.916, 0.6, 24.836], [7.588, 9.35, 23.022], [2.04, 5.914, 17.51], [3.452, 8.808, 17.917], [0.873, 7.599, 21.04], [10.357, 0.605, 24.785], [5.059, 9.356, 22.826], [3.537, 4.341, 12.972], [2.608, 4.299, 14.922], [1.226, 4.1, 23.311], [2.665, 4.098, 24.838], [5.106, 7.604, 24.784], [9.062, 5.85, 24.411], [2.615, 2.257, 18.791], [7.916, 4.1, 24.84], [2.339, 2.35, 23.024], [7.371, 6.346, 19.908], [9.698, 0.032, 17.451], [2.17, 5.529, 19.488], [6.03, 10.302, 16.802], [3.851, 0.981, 20.987], [2.666, 0.599, 24.837], [5.453, 9.472, 18.902], [3.558, 5.557, 16.088], [9.48, 10.292, 19.711], [7.588, 2.351, 23.024], [3.81, 5.849, 24.412], [3.811, 9.348, 24.411], [6.476, 4.101, 23.313], [8.48, 7.201, 11.835], [5.442, 6.277, 16.768], [0.813, 9.524, 20.174], [2.338, 9.35, 23.023], [3.306, 7.587, 14.555], [1.22, 0.687, 21.172], [5.752, 5.242, 20.144], [1.124, 4.019, 21.218], [3.78, 3.884, 21.0], [9.019, 6.059, 16.121], [5.119, 8.401, 16.384], [5.942, 3.344, 14.347], [7.611, 9.551, 19.86], [1.225, 0.6, 23.312], [9.062, 2.35, 24.413], [10.357, 4.105, 24.782], [10.311, 2.357, 22.827], [6.513, 0.201, 21.094], [7.917, 7.6, 24.837], [1.226, 7.6, 23.309], [9.061, 9.35, 24.412], [2.666, 7.598, 24.836], [10.31, 9.359, 22.826], [10.31, 5.859, 22.826], [4.649, 9.745, 20.794], [1.54, 3.948, 16.709], [3.795, 2.885, 15.736], [0.255, 5.719, 20.44], [2.338, 5.848, 23.023], [2.434, 2.295, 20.802], [6.476, 7.6, 23.312], [3.988, 7.599, 21.072], [6.475, 0.599, 23.311], [1.126, 5.992, 15.488], [7.589, 5.849, 23.025], [10.357, 7.605, 24.782], [0.713, 3.82, 14.092], [3.811, 2.349, 24.413], [5.061, 2.356, 22.829], [5.106, 4.104, 24.784], [5.107, 0.601, 24.784], [5.06, 5.858, 22.828], [3.95, 9.251, 14.438], [1.98, 7.846, 16.976], [7.696, 10.253, 17.915], [9.069, 7.046, 17.662], [7.178, 6.55, 17.866], [9.594, 8.557, 11.907], [0.048, 1.815, 17.575], [5.956, 1.733, 16.623], [0.036, 6.14, 18.334], [8.706, 7.851, 19.272], [1.534, 9.46, 14.752], [4.06, 6.773, 18.266], [3.89, 5.762, 20.779], [5.798, 4.331, 16.825], [0.438, 7.959, 14.98], [4.28, 0.459, 14.128], [6.736, 7.898, 21.041], [1.587, 1.44, 15.334], [5.783, 6.01, 14.612], [9.716, 8.467, 16.699], [3.749, 10.491, 16.841], [2.861, 9.317, 19.747], [5.996, 4.946, 13.027], [9.371, 0.422, 15.491], [9.188, 9.256, 13.516], [9.838, 4.472, 15.307], [2.045, 1.713, 17.035], [10.101, 6.415, 13.692], [8.164, 4.92, 13.365]]}, "structure_after_r2SCAN": {"cell_angstrom": [10.5, 10.5, 30.0], "elements": "O Si O Si O O O Si Si Si Si O O O O O O O Si O O O O O O O O Si Si O O O Si Si Si Si O O O O O Si O Si Si O O Si O O O Si Si Si O O Si O O O O O O O O O O Si Si O O Si O O O Hf Hf O O O O Hf Hf O O Hf O O O Hf Hf O Hf O O O O O O Hf Hf Hf O Hf Hf O O O O O O O O O Hf Hf Hf O O O O Hf Hf O O O Hf O O Hf O Hf Hf O Hf O O O O Hf O O O O U O O Al O Al O O O O O O U O U O O O O O O O U O O U U O O", "tags": "00011100100010000111001100100010110000110000111000011111110011111011111012211122112222122111112111222211121111111112222122222211112121212212222211111111111111111111111111111", "positions_angstrom": [[5.39, 8.342, 5.794], [2.246, 3.444, 5.878], [2.34, 6.485, 7.862], [2.165, 8.876, 11.406], [9.987, 4.994, 11.393], [5.736, 8.87, 13.11], [1.194, 2.421, 5.16], [0.856, 8.887, 6.376], [7.495, 3.625, 9.847], [4.861, 2.137, 6.492], [2.404, 6.354, 6.233], [0.125, 1.775, 7.485], [9.853, 9.087, 10.219], [1.341, 10.381, 5.939], [5.27, 7.155, 8.109], [6.27, 3.005, 6.504], [5.158, 4.375, 8.352], [4.044, 3.241, 10.512], [1.397, 1.343, 11.139], [5.313, 6.521, 11.92], [3.773, 2.955, 5.585], [7.704, 4.504, 8.388], [7.147, 10.284, 14.946], [8.661, 3.739, 16.137], [3.962, 6.274, 5.864], [1.108, 8.76, 7.974], [2.453, 8.114, 10.029], [6.443, 4.4, 7.357], [5.823, 9.786, 6.407], [7.312, 9.922, 5.818], [7.979, 0.207, 10.513], [1.628, 7.661, 5.638], [9.303, 5.945, 12.495], [8.752, 1.342, 11.391], [0.986, 2.712, 8.465], [5.941, 8.342, 8.965], [6.418, 5.698, 6.365], [5.719, 9.681, 8.036], [2.207, 10.474, 11.329], [0.921, 8.346, 12.271], [4.353, 1.982, 8.043], [0.433, 1.247, 5.982], [5.031, 0.62, 5.934], [8.786, 10.09, 6.371], [5.667, 3.258, 15.948], [5.27, 8.621, 10.38], [3.518, 8.52, 12.212], [1.553, 7.498, 8.875], [9.752, 8.802, 6.108], [9.444, 0.815, 5.519], [1.853, 4.984, 5.542], [2.95, 3.765, 11.58], [0.528, 5.067, 10.181], [5.075, 8.12, 11.876], [10.357, 1.098, 11.494], [2.069, 2.492, 12.059], [8.522, 0.163, 14.155], [1.373, 10.39, 17.95], [0.121, 3.906, 9.112], [8.699, 10.322, 7.987], [7.543, 8.313, 9.209], [6.893, 4.55, 11.084], [8.644, 2.747, 10.57], [0.422, 6.537, 9.524], [1.631, 1.806, 9.612], [2.088, 3.343, 7.476], [2.021, 4.842, 10.797], [8.547, 9.596, 9.434], [4.873, 3.0, 9.168], [6.354, 2.502, 9.588], [8.23, 1.268, 12.932], [5.295, 6.881, 6.507], [9.158, 5.473, 20.259], [8.28, 0.949, 24.621], [7.952, 9.699, 22.807], [2.303, 6.131, 17.408], [3.694, 9.04, 17.78], [1.202, 7.933, 20.846], [10.721, 0.954, 24.57], [5.424, 9.705, 22.611], [3.693, 4.384, 12.907], [2.832, 4.432, 14.853], [1.59, 4.449, 23.096], [3.029, 4.448, 24.623], [5.47, 7.954, 24.569], [9.426, 6.199, 24.196], [2.875, 2.565, 18.62], [8.28, 4.449, 24.625], [2.703, 2.699, 22.808], [7.707, 6.618, 19.737], [9.931, 0.248, 17.237], [2.47, 5.849, 19.373], [6.274, 10.48, 16.705], [4.169, 1.323, 20.794], [3.03, 0.948, 24.622], [5.651, 9.718, 18.689], [3.789, 5.788, 15.905], [9.789, 10.576, 19.536], [7.952, 2.7, 22.809], [4.175, 6.198, 24.197], [4.176, 9.698, 24.196], [6.84, 4.45, 23.097], [8.585, 7.206, 11.852], [5.697, 6.509, 16.643], [1.118, 9.854, 20.036], [2.702, 9.699, 22.808], [3.198, 7.934, 14.548], [1.545, 1.04, 20.959], [6.066, 5.548, 19.938], [1.445, 4.338, 21.016], [4.11, 4.235, 20.832], [9.306, 6.315, 15.969], [5.29, 8.597, 16.178], [6.15, 3.496, 14.356], [7.958, 9.818, 19.725], [1.589, 0.949, 23.097], [9.426, 2.7, 24.198], [10.721, 4.454, 24.566], [10.675, 2.706, 22.612], [6.824, 0.507, 20.848], [8.281, 7.949, 24.622], [1.59, 7.949, 23.094], [9.425, 9.699, 24.197], [3.03, 7.948, 24.62], [10.674, 9.708, 22.61], [10.674, 6.208, 22.611], [4.94, 10.094, 20.608], [1.76, 4.179, 16.621], [4.037, 3.085, 15.73], [0.537, 6.031, 20.301], [2.702, 6.198, 22.808], [2.752, 2.645, 20.618], [6.84, 7.949, 23.096], [4.345, 7.935, 20.876], [6.839, 0.948, 23.096], [1.349, 6.199, 15.411], [7.953, 6.198, 22.81], [10.721, 7.954, 24.567], [0.9, 4.089, 14.043], [4.175, 2.698, 24.198], [5.425, 2.705, 22.614], [5.47, 4.453, 24.569], [5.471, 0.951, 24.568], [5.424, 6.208, 22.612], [4.07, 9.565, 14.352], [2.168, 8.078, 16.907], [7.973, 10.421, 17.759], [9.375, 7.297, 17.485], [7.452, 6.847, 17.687], [9.668, 8.602, 11.897], [0.226, 2.087, 17.284], [6.191, 1.919, 16.618], [0.32, 6.361, 18.176], [9.056, 8.095, 19.097], [1.509, 9.762, 14.635], [4.322, 7.018, 18.118], [4.224, 6.098, 20.602], [5.988, 4.558, 16.816], [0.83, 8.059, 14.872], [4.504, 0.704, 13.855], [7.1, 8.185, 20.86], [1.872, 1.768, 15.161], [6.051, 6.165, 14.502], [10.039, 8.712, 16.518], [3.948, 10.65, 16.546], [3.129, 9.648, 19.579], [6.211, 5.014, 12.986], [9.495, 0.706, 15.325], [9.273, 9.396, 13.424], [10.003, 4.576, 15.295], [2.242, 1.919, 16.92], [10.334, 6.506, 13.614], [8.361, 4.953, 13.4]]}, "run_times": ["melt and quench of 2 cells with the learned potential PET-MAD, 64 runs (173 atoms): 2,999 to 6,741 s each on 4 vCPUs (AMD EPYC, Intel Xeon).", "r²SCAN relaxation, 126 runs (173 atoms): 633 to 6,068 s each on 16 vCPUs (AMD EPYC, Intel Xeon).", "HSE06 single point, 4 runs (173 atoms): 687 to 966 s each on 16 vCPUs (AMD EPYC, Intel Xeon)."]}